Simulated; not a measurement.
{"material": "amorphous SiO₂/largely crystalline HfO₂ with an oxide layer of Lu, at 3.6×10¹⁴ cations/cm²", "family": "thinner and thicker dipole layers between amorphous silica and largely crystalline hafnia", "design": {"dopant": "Lu", "codopant": null, "share": 50, "cations": 4}, "added_cations_1e14_per_cm2": {"Lu": 3.63}, "method": "Learned potentials made this structure. NEP89 quenched the two films, and PET-MAD relaxed them, and then, with every mass set to 25 u, melted the middle of the stack at 5000 K, held it at 3200 K for 4.5 ps, cooled it to 1400 K in 9 ps and then to 100 K, and relaxed it. r²SCAN at 500 eV (PAW, Γ point, dipole correction) then relaxed it for up to 12 steps, towards 0.12 eV/Å. Atoms tagged 0 stayed where the potentials put them, and those tagged 2 moved as one body. The undoped stacks' and crystalline oxides' values were calculated beforehand in the DFT code, with the same PAW files. A threshold shift is the vacuum step of a blank, which is the same stack with a layer of HfO₂, less this stack's. The blank's layer has as many cations as this one. What HSE06 adds to the blank is taken from a blank with eight. No cell was tested for whether bonds still join the silica to the hafnia.", "check_against_measurements": "At this dose the method failed its check. With La, Al and Y, mean shifts from the blank were 0.165 V off, where predicting no shift gives 0.166, though the three came out in the measured order. From the stack with no layer, which wasn't the check's zero, they were 0.05 V off. The measured values were interpolated or scaled from other doses, and the other elements and quantities are unchecked at this one. No measured shift was compared for Lu.", "limits": "There is no silicon channel, gate metal or fixed charge, and the layer was put at the interface by hand. The potentials have no explicit long-range electrostatics. PET-MAD's energies favour large dipoles more than r²SCAN's do, so it probably exaggerates differences between layers. The slab's free faces can set its gap. The melt's height is fixed by an assumed volume for each oxide, which the added thickness mostly repeats.", "note": "This is one small glass. Its step scatters from glass to glass by 0.6 to 1.2 V, depending on the layer, so only the mean of many is a prediction. A state's shares are as the DFT code divides it among the atoms, and another division would give other shares.", "zero_of_the_shifts": "The blank only adds HfO₂ to HfO₂, which should shift nothing, yet its vacuum step lies 0.21 ± 0.05 V from that of the stack with no layer, for an unknown cause. So the zero of these shifts is unsure by about that much, and those from the blank were mostly more negative than the measured ones. This layer's mean shift is negative from the blank and positive from the stack with no layer, so the calculation doesn't show which way it moves a threshold.", "threshold_shift_of_all_cells_V": {"mean": -0.047, "standard_error": 0.087, "cells": 128, "mean_from_the_stack_with_no_layer": 0.166}, "r2SCAN": {"vacuum_step_hafnia_less_silica_eV": -1.315, "slab_gap_eV": 3.916, "highest_filled_state_shares": {"O": 0.94, "Si": 0.0, "Hf": 0.04, "Lu": 0.01}, "lowest_empty_state_shares": {"O": 0.46, "Si": 0.0, "Hf": 0.54, "Lu": 0.0}, "threshold_shift_V": -0.195, "largest_force_left_eV_per_angstrom": 0.116, "dopants": {"Lu": {"effective_coordination_number": 4.35, "oxygen_bond_angstrom": 2.132, "share_of_its_oxygens_on_Si": 0.76, "share_of_its_oxygens_on_Hf": 0.41}}, "Si_O_Si_bridges": 41, "oxygens_on_one_Si": 14, "O_O_bonds": 0}, "structure_from_the_learned_potentials": {"cell_angstrom": [10.5, 10.5, 28.0], "elements": "O O O O O O Si O Si Si Si O O O O O Si Si Si O O O O O O Si Si Si O O O Si O O O O Si O O O O Si O O O O Si Si O O Si Si O O Si O O O O O Si Si Si Si O O O Si O O O Si O O Hf O O Hf O Hf O O O Hf O Hf O O O O Hf O Hf Hf Hf Hf O O O O O O Hf O O O Hf O Hf O O O O Hf O O Hf Hf O O O Hf O O Hf O Hf O O O Hf Hf O O O Hf Hf O O O O Hf O O Lu O Lu O O Lu Lu O O O", "tags": "1011100110110100010100100110001000010111100100001000111100111110010101012111221222212211122121112112112221111211222212122112211221112212211122211111111111", "positions_angstrom": [[6.422, 7.481, 13.487], [5.072, 6.774, 6.616], [6.139, 5.211, 9.481], [9.673, 9.363, 13.989], [2.889, 8.655, 10.749], [7.881, 7.636, 6.279], [1.552, 8.604, 6.622], [7.955, 9.054, 11.931], [4.442, 5.36, 9.797], [4.148, 9.952, 6.454], [7.032, 10.113, 11.149], [4.732, 6.926, 10.236], [2.979, 3.093, 6.524], [8.279, 1.736, 14.139], [3.766, 5.393, 8.346], [9.77, 1.144, 8.711], [4.413, 2.364, 6.755], [3.976, 9.701, 11.362], [8.202, 1.289, 9.115], [3.765, 4.376, 10.853], [1.189, 4.68, 8.105], [5.832, 3.13, 6.447], [1.079, 1.808, 14.034], [2.469, 7.542, 7.486], [9.342, 5.638, 5.558], [10.309, 8.005, 13.378], [0.351, 3.031, 13.24], [9.357, 4.074, 6.005], [6.7, 7.83, 8.471], [0.802, 9.751, 7.485], [1.123, 6.877, 9.8], [0.252, 5.694, 8.966], [4.373, 0.968, 5.907], [9.897, 6.681, 7.966], [2.63, 5.498, 6.023], [7.358, 6.772, 10.996], [3.447, 0.871, 8.908], [7.911, 2.499, 10.083], [0.63, 9.668, 9.95], [9.032, 6.979, 13.068], [4.356, 10.16, 17.199], [7.42, 2.819, 6.727], [1.883, 1.278, 8.725], [3.603, 1.703, 15.595], [0.444, 3.66, 5.917], [4.423, 2.023, 8.344], [1.805, 4.212, 6.649], [0.62, 0.262, 8.725], [7.155, 0.967, 12.021], [3.784, 10.035, 8.047], [9.432, 7.019, 6.426], [6.34, 7.835, 6.893], [5.579, 9.42, 10.962], [9.827, 4.952, 10.004], [6.286, 6.92, 9.764], [3.175, 5.748, 13.017], [8.34, 2.939, 5.319], [7.462, 1.465, 7.66], [3.958, 9.633, 12.964], [3.705, 0.588, 10.495], [4.242, 3.061, 14.888], [7.636, 7.57, 12.472], [3.098, 4.282, 12.396], [3.541, 6.37, 7.072], [8.438, 3.956, 7.403], [7.653, 10.389, 9.693], [2.795, 9.296, 5.749], [8.187, 2.114, 12.515], [5.598, 9.187, 6.329], [0.654, 8.163, 12.039], [0.24, 7.899, 5.882], [1.316, 8.307, 10.575], [7.768, 3.24, 20.663], [3.8, 5.428, 18.839], [10.302, 4.672, 17.25], [6.387, 10.245, 15.01], [7.768, 10.241, 20.664], [3.93, 1.487, 21.16], [9.441, 6.499, 16.94], [1.264, 6.736, 22.255], [7.812, 1.489, 22.62], [10.296, 6.738, 20.861], [10.295, 3.237, 20.863], [5.606, 1.038, 16.579], [2.559, 4.986, 22.631], [1.265, 3.236, 22.256], [1.418, 6.073, 16.757], [9.934, 0.942, 16.233], [5.966, 2.345, 18.046], [7.812, 4.988, 22.618], [6.519, 3.235, 22.25], [0.867, 0.643, 18.435], [9.182, 4.987, 21.148], [1.387, 1.254, 15.843], [2.063, 6.359, 18.733], [2.717, 9.916, 18.288], [0.118, 1.486, 22.676], [9.255, 9.061, 16.568], [3.638, 4.358, 15.601], [5.372, 1.485, 22.681], [1.165, 2.98, 16.986], [10.045, 3.976, 14.316], [1.265, 10.235, 22.256], [0.118, 4.987, 22.677], [2.518, 6.74, 20.674], [9.038, 4.972, 19.005], [8.119, 6.887, 18.466], [6.608, 7.952, 17.834], [1.563, 2.495, 18.901], [10.294, 10.236, 20.864], [8.979, 1.821, 19.036], [8.554, 3.684, 16.812], [5.043, 10.236, 20.868], [6.518, 6.735, 22.249], [2.559, 1.489, 22.632], [5.371, 8.485, 22.681], [0.426, 8.059, 16.455], [9.182, 1.486, 21.148], [9.776, 2.344, 12.154], [2.517, 3.241, 20.673], [7.769, 6.74, 20.663], [5.041, 6.824, 17.845], [1.537, 3.776, 12.378], [2.56, 8.488, 22.63], [3.931, 8.486, 21.158], [6.559, 5.373, 18.218], [8.452, 10.443, 15.19], [5.372, 4.986, 22.681], [7.811, 8.488, 22.618], [3.239, 1.468, 18.952], [9.247, 0.034, 18.133], [7.466, 3.442, 18.537], [0.117, 8.485, 22.678], [5.043, 3.236, 20.868], [7.568, 3.644, 12.565], [6.519, 10.235, 22.25], [9.182, 8.486, 21.148], [4.296, 7.245, 16.007], [1.035, 4.64, 18.905], [3.788, 8.172, 18.941], [5.043, 6.735, 20.866], [3.93, 4.986, 21.16], [2.517, 10.242, 20.674], [7.566, 0.451, 17.088], [7.977, 4.458, 10.585], [3.981, 3.201, 13.263], [5.07, 8.732, 14.482], [0.809, 7.4, 14.544], [1.755, 9.765, 16.326], [2.772, 6.091, 14.999], [7.901, 3.711, 14.777], [1.3, 8.221, 18.304], [5.85, 2.822, 15.222], [9.082, 8.602, 19.075]]}, "structure_after_r2SCAN": {"cell_angstrom": [10.5, 10.5, 28.0], "elements": "O O O O O O Si O Si Si Si O O O O O Si Si Si O O O O O O Si Si Si O O O Si O O O O Si O O O O Si O O O O Si Si O O Si Si O O Si O O O O O Si Si Si Si O O O Si O O O Si O O Hf O O Hf O Hf O O O Hf O Hf O O O O Hf O Hf Hf Hf Hf O O O O O O Hf O O O Hf O Hf O O O O Hf O O Hf Hf O O O Hf O O Hf O Hf O O O Hf Hf O O O Hf Hf O O O O Hf O O Lu O Lu O O Lu Lu O O O", "tags": "1011100110110100010100100110001000010111100100001000111100111110010101012111221222212211122121112112112221111211222212122112211221112212211122211111111111", "positions_angstrom": [[6.368, 7.584, 13.506], [5.072, 6.774, 6.616], [6.155, 5.273, 9.43], [9.752, 9.379, 13.988], [2.877, 8.652, 10.759], [7.881, 7.636, 6.279], [1.552, 8.604, 6.622], [7.922, 9.116, 11.966], [4.469, 5.367, 9.771], [4.148, 9.952, 6.454], [6.99, 10.129, 11.127], [4.706, 6.927, 10.244], [2.979, 3.093, 6.524], [8.335, 1.784, 13.965], [3.766, 5.393, 8.346], [9.77, 1.144, 8.711], [4.413, 2.364, 6.755], [3.972, 9.7, 11.337], [8.202, 1.289, 9.115], [3.85, 4.323, 10.785], [1.189, 4.68, 8.105], [5.832, 3.13, 6.447], [1.094, 1.802, 13.828], [2.469, 7.542, 7.486], [9.342, 5.638, 5.558], [10.301, 8.007, 13.325], [0.365, 2.973, 12.955], [9.357, 4.074, 6.005], [6.7, 7.83, 8.471], [0.802, 9.751, 7.485], [1.142, 6.872, 9.762], [0.252, 5.694, 8.966], [4.373, 0.968, 5.907], [9.897, 6.681, 7.966], [2.63, 5.498, 6.023], [7.321, 6.826, 11.021], [3.447, 0.871, 8.908], [7.884, 2.492, 10.094], [0.636, 9.671, 9.938], [8.973, 7.024, 13.105], [4.464, 10.306, 16.981], [7.42, 2.819, 6.727], [1.883, 1.278, 8.725], [3.612, 1.887, 15.535], [0.444, 3.66, 5.917], [4.423, 2.023, 8.344], [1.805, 4.212, 6.649], [0.62, 0.262, 8.725], [7.03, 1.004, 11.961], [3.784, 10.035, 8.047], [9.432, 7.019, 6.426], [6.34, 7.835, 6.893], [5.567, 9.382, 10.896], [9.847, 4.948, 10.014], [6.258, 6.972, 9.782], [3.024, 5.703, 12.874], [8.34, 2.939, 5.319], [7.462, 1.465, 7.66], [3.982, 9.692, 12.936], [3.716, 0.59, 10.488], [4.31, 3.175, 14.784], [7.589, 7.629, 12.496], [3.072, 4.235, 12.259], [3.541, 6.37, 7.072], [8.438, 3.956, 7.403], [7.667, 10.382, 9.691], [2.795, 9.296, 5.749], [8.153, 2.132, 12.327], [5.598, 9.187, 6.329], [0.572, 8.145, 11.954], [0.24, 7.899, 5.882], [1.312, 8.3, 10.538], [7.879, 3.515, 20.516], [3.916, 5.664, 18.738], [10.406, 4.931, 17.176], [6.497, 10.41, 14.93], [7.878, 10.516, 20.517], [4.04, 1.761, 21.014], [9.557, 6.752, 16.8], [1.375, 7.01, 22.109], [7.922, 1.763, 22.474], [10.407, 7.012, 20.715], [10.406, 3.512, 20.717], [5.742, 1.233, 16.486], [2.669, 5.261, 22.485], [1.375, 3.51, 22.109], [1.526, 6.285, 16.638], [9.989, 1.163, 16.108], [6.106, 2.575, 17.919], [7.922, 5.263, 22.472], [6.629, 3.51, 22.103], [1.015, 0.912, 18.256], [9.292, 5.261, 21.001], [1.437, 1.469, 15.682], [2.187, 6.626, 18.591], [2.836, 10.145, 18.105], [0.229, 1.761, 22.529], [9.38, 9.288, 16.525], [3.807, 4.526, 15.475], [5.483, 1.76, 22.535], [1.237, 3.237, 16.821], [10.09, 3.991, 13.964], [1.375, 10.51, 22.109], [0.228, 5.262, 22.531], [2.629, 7.014, 20.528], [9.16, 5.246, 18.867], [8.232, 7.172, 18.305], [6.704, 8.188, 17.649], [1.736, 2.76, 18.72], [10.405, 10.51, 20.718], [9.101, 2.101, 18.884], [8.678, 3.94, 16.659], [5.153, 10.511, 20.722], [6.629, 7.01, 22.102], [2.67, 1.764, 22.486], [5.482, 8.76, 22.534], [0.536, 8.298, 16.278], [9.292, 1.761, 21.002], [9.753, 2.262, 11.932], [2.627, 3.515, 20.526], [7.88, 7.015, 20.516], [5.159, 7.024, 17.727], [1.566, 3.636, 12.062], [2.67, 8.763, 22.483], [4.042, 8.76, 21.012], [6.681, 5.616, 18.098], [8.534, 10.573, 15.106], [5.482, 5.26, 22.534], [7.921, 8.762, 22.471], [3.392, 1.714, 18.776], [9.38, 0.296, 18.024], [7.587, 3.694, 18.396], [0.228, 8.76, 22.531], [5.153, 3.511, 20.722], [7.568, 3.675, 12.441], [6.629, 10.51, 22.104], [9.293, 8.761, 21.001], [4.337, 7.384, 15.923], [1.175, 4.898, 18.793], [3.894, 8.415, 18.796], [5.154, 7.01, 20.72], [4.04, 5.26, 21.013], [2.627, 10.517, 20.527], [7.671, 0.647, 16.993], [7.96, 4.505, 10.499], [3.975, 3.224, 13.179], [5.092, 8.95, 14.536], [0.861, 7.422, 14.431], [1.839, 9.995, 16.146], [2.839, 6.205, 14.863], [8.044, 3.769, 14.623], [1.414, 8.472, 18.13], [5.92, 2.891, 15.084], [9.188, 8.854, 18.953]]}, "run_times": ["melt and quench of 2 cells with the learned potential PET-MAD, 64 runs (154 atoms): 1,735 to 4,875 s each on 4 vCPUs (AMD EPYC, Intel Xeon).", "r²SCAN relaxation, 128 runs (154 atoms): 93 to 988 s each on 16 vCPUs (AMD EPYC, Intel Xeon).", "HSE06 single point, 4 runs (154 atoms): 385 to 633 s each on 16 vCPUs (AMD EPYC, Intel Xeon)."]}